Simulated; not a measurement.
{"formula": "TiZn3Ga3", "space_group": "R-3m", "property": "plasma frequency and Fermi velocity", "method": {"name": "r²SCAN", "program": "The DFT code and BoltzTraP2 26.3.1", "known_error": "In our tests on 28 metals, its plasma frequencies missed the measured ones by 13% in the median and were mostly too high, most of all in the magnets Fe and FeSn, at 1.7 and 2.6 times the measured."}, "notes": ["BoltzTraP2 interpolated the bands from 1313 irreducible k-points. The sums over the Fermi surface are at 300 K, without spin–orbit coupling. The plasma frequency is Drude's, unscreened. All electrons are taken to have one mean free path λ, which isn't calculated. Correlations that make electrons heavier are left out."], "values": {"plasma_frequency_eV": 4.98, "rms_fermi_velocity_1e5_m_per_s": 7.2, "resistivity_times_mean_free_path_1e-16_ohm_m2": 16.6, "lowest_plasma_frequency_eV": 4.51, "highest_plasma_frequency_eV": 5.2, "resistivity_times_mean_free_path_along_best_axis_1e-16_ohm_m2": 16.2, "resistivity_times_mean_free_path_along_worst_axis_1e-16_ohm_m2": 17.5}, "structure": {"cell": {"a": 5.362, "c": 13.885}, "sites": [["Ti", "3a", 0, 0, 0], ["Zn", "9d", 0.5, 0, 0.5], ["Ga", "9e", 0.5, 0, 0]], "relaxed_in": "r²SCAN", "starting_structure": "a calculated one, made by putting other elements into a structure from the Materials Project or the Crystallography Open Database and relaxing it with the learned potential PET-OMat"}, "ground_state": {"method": "r²SCAN", "program": "dft", "energy_above_hull_meV_per_atom": 19, "magnetic_order": "none"}, "notes_on_the_results": {"notes": ["The plasma frequency is 5.20 eV in the ab plane and 4.51 along c, with a root mean square of 4.98. On their own k-mesh, these sums have 0.30 states per eV and atom at the Fermi level.", "The resistivity times λ is 16.2 × 10⁻¹⁶ Ω m² in the ab plane and 17.5 along c, with a harmonic mean of 16.6."]}, "run_times": {"this_property": ["r²SCAN single point with band energies, 2 runs (7 atoms, 432 k-points): 13 s (bands at 85 k-points) and 18 s (bands at 189 k-points) on 4 vCPUs (AMD EPYC).", "r²SCAN single point with band energies, 5 runs (7 atoms, 432 k-points): from 10 s (bands at 489 k-points) to 16 s (bands at 1,313 k-points) on 16 vCPUs (AMD EPYC), summing to 63 s.", "BoltzTraP2, band interpolation and Boltzmann transport, 4 runs (7 atoms, 5 bands): from 9 s (189 irreducible k-points) to 18 s (1,313 irreducible k-points) on 4 vCPUs (Intel Xeon), summing to 51 s.", "Together these used 22 vCPU-minutes."]}}